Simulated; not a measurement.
{"series": "Mn adatoms at steps of Zn", "what_changes": "the step", "about": "These values are gathered from the members' own records, and the series may have further members that aren't given here. A pair of members is compared in the methods that have both. The methods disagree on it if two put it in opposite orders, each by more than any stated margin, and it's otherwise too close to tell if one is within that margin. Signs are counted likewise. A percentage is null where the mean size is within the margin. Agreement between methods doesn't show that they're right.", "quantities": [{"quantity": "adsorption energy at the step's foot, in eV", "methods_and_checks": ["Plane-wave PAW in the DFT code. Sites and paths were searched on a learned potential that was corrected to each member's first method, and were converged in every semilocal one, while any hybrid's values are single points. The steps lie only four to six rows apart, and wider terraces weren't tried. That, the slab's thinness and its k-mesh can each move a small value by a large part of itself. An adsorption energy is from the clean slab and the free atom, and is negative where the atom binds. Against 26 measured adsorption energies of metal atoms, nearly all on metals, r²SCAN+rVV10's median error is 26% (0.53 eV; always guessing the measured median gives 15%), and it binds too strongly in 21. That misses our mark of 10%."], "members": [{"member": "a B step (with a triangular microfacet) of Zn(0001)", "note": "Its own record lists a doubt, and the adatom is only metastable on the surface.", "r²SCAN+rVV10": -2.678, "PBEsol": -3.022, "RPBE": -2.124}, {"member": "an A step (with a square microfacet) of Zn(0001)", "note": "Its own record lists a doubt, and the adatom is only metastable on the surface.", "r²SCAN+rVV10": -2.685, "PBEsol": -2.98, "RPBE": -2.122}], "agreement": {"margin": 0.02, "all methods": {"on_each_member's_sign": {"agree": 2, "disagree": 0}, "on_each_pair's_order": {"agree": 0, "disagree": 0, "too_close_to_tell": 1}}, "PBEsol against r²SCAN+rVV10": {"on_each_member's_sign": {"agree": 2, "disagree": 0}, "on_each_pair's_order": {"agree": 0, "disagree": 0, "too_close_to_tell": 1}, "mean_difference": -0.319, "mean_absolute_difference_as_percent_of_the_mean_size": 11.9, "mean_absolute_difference_in_changes_between_members_as_percent_of_their_mean_size": null}, "RPBE against r²SCAN+rVV10": {"on_each_member's_sign": {"agree": 2, "disagree": 0}, "on_each_pair's_order": {"agree": 0, "disagree": 0, "too_close_to_tell": 1}, "mean_difference": 0.558, "mean_absolute_difference_as_percent_of_the_mean_size": 20.8, "mean_absolute_difference_in_changes_between_members_as_percent_of_their_mean_size": null}}}]}